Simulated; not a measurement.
{"formula": "LaCuPI", "space_group": "R-3m", "property": "one free layer's structure and bands, and the energy to peel it off the crystal", "method": {"name": "r²SCAN+rVV10, with HSE06 for the gap that is marked so", "program": "dft", "known_error": "In our tests its exfoliation energies lay within the wide scatter of measurements for three crystals and 35% under the one measurement for a fourth, the gaps of 11 monolayers were on average a fifth narrower than tunnelling spectra give on a substrate (which itself narrows them), and the ionisation energies of three dichalcogenides were within 0.15 eV of the usual values on a substrate, so that with the narrow gaps their affinities came out 0.4 to 0.6 eV too large, while wide-gap BN's ionisation energy was 1.5 eV too small. Those tests were all without HSE06."}, "notes": ["The layer's other figures leave out spin–orbit coupling.", "The shortest contact between the crystal's layers is I–I.", "The layer was relaxed with about 14 Å of vacuum between its images, keeping its symmetry, and wasn't tested for distortions or unstable vibrations. Its cell is converged to about 0.3% by its stress, with any steps made between relaxations in fixed cells.", "The space group and the ground state are the bulk crystal's, as are the sizes of the errors in the later notes, though their warnings about the method hold for the layer too.", "The remaining notes are on the crystal's structure and ground state.", "r²SCAN+rVV10 puts Cu's and Ag's filled d levels too high, so such a compound's gap is typically 0.6 to 1.1 eV too narrow, and can close."], "caution": "Some of these results are doubtful; see the notes after them.", "values": {"exfoliation_energy_meV_per_Å2": 15.0, "exfoliation_energy_meV_per_atom": 28, "exfoliation_energy_from_a_better_stacking_meV_per_Å2": 15.3, "layer_band_gap_eV": 1.06, "layer_gap_is_direct": false, "layer_least_direct_gap_eV": 1.32, "layer_valence_top_at": "Γ", "layer_conduction_bottom_at": "M", "layer_band_gap_hse06_eV": 1.51, "layer_band_gap_with_spin_orbit_eV": 1.03, "layer_ionisation_energy_eV": 5.02, "layer_electron_affinity_eV": 3.96, "layer_magnetic_order": "none", "layer_thickness_between_outermost_nuclei_Å": 10.63, "layer_strain_when_freed_percent": 0.0, "layer_spacing_in_the_crystal_Å": 14.09, "shortest_contact_between_layers_Å": 4.21}, "structure": {"free_layer": {"layer_group_in_its_standard_setting": "p-3m1", "cell": {"a": 4.157, "b": 4.157, "gamma": 120.0}, "columns": ["element", "x", "y", "height_Å"], "atoms": [["La", 0.0, 0.0, -3.081], ["La", 0.0, 0.0, 3.081], ["Cu", 0.3333, 0.6667, -0.871], ["Cu", 0.6667, 0.3333, 0.871], ["P", 0.6667, 0.3333, -1.488], ["P", 0.3333, 0.6667, 1.488], ["I", 0.3333, 0.6667, -5.314], ["I", 0.6667, 0.3333, 5.314]], "relaxed_in": "r²SCAN+rVV10"}, "bulk_crystal": {"cell": {"a": 4.157, "c": 42.266}, "sites": [["La", "6c", 0, 0, 0.0729], ["Cu", "6c", 0, 0, 0.3127], ["P", "6c", 0, 0, 0.3685], ["I", "6c", 0, 0, 0.2076]], "relaxed_in": "r²SCAN+rVV10", "starting_structure": "a calculated one from the Alexandria database"}}, "ground_state": {"method": "r²SCAN+rVV10", "program": "dft", "energy_above_hull_meV_per_atom": 33, "magnetic_order": "none"}, "notes_on_the_results": {"notes": ["By an estimate from runs of rigid layers, the crystal would gain 0.3 meV/Å² by sliding its layers to another stacking.", "Where the edges lie is less sure than the gap, since other valleys may come close.", "In HSE06, by the DFT code, at the same positions and without spin–orbit coupling, the layer's gap is 1.51 eV, indirect by 0.32 eV. The crystal's gap in HSE06 is 1.43 eV.", "In the DFT code's r²SCAN+rVV10, the layer's gap is 1.03 eV with spin–orbit coupling and 1.06 eV without."]}, "run_times": {"this_property": ["r²SCAN+rVV10 single point, 6 runs (8 atoms): from 4 s (25 k-points, cell with vacuum) to 33 s (72 k-points) on 4 vCPUs (Intel Xeon), summing to 93 s.", "r²SCAN+rVV10 relaxation in a fixed cell, 2 runs (8 atoms, 36 k-points, cell with vacuum): 23 s (2 steps) and 31 s (5 steps) on 4 vCPUs (Intel Xeon).", "r²SCAN+rVV10 single point with band energies, 4 runs (8 atoms, 36 k-points, cell with vacuum): from 12 s to 32 s (both of those: bands at 32 k-points) on 4 vCPUs (Intel Xeon), summing to 1.8 min.", "HSE06 single point with band energies, 2 runs (8 atoms): 24 s (100 k-points, bands at 1 k-point) and 85 s (98 k-points, bands at 2 k-points, cell with vacuum) on 16 vCPUs (Intel Xeon).", "r²SCAN+rVV10+SOC single point with band energies (8 atoms, 25 k-points, bands at 10 k-points, cell with vacuum): 8 s on 16 vCPUs (Intel Xeon).", "Together these used 48 vCPU-minutes."]}}